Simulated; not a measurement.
{"material": "YGe on diamond(001)", "family": "contacts to diamond", "design": {"semiconductor": "diamond", "face": "(001)", "contact": "YGe", "termination": null}, "name": "YGe on diamond(001)", "semiconductor": "diamond", "semiconductor_face": "(001)", "contact": "YGe", "contact_structure": "CrB type", "contact_space_group": "Cmcm", "spin": "none, so any magnetic order is left out", "terminating_element": null, "segregated_element": null, "method": "Periodic cells of alternating semiconductor and contact, each with two interfaces and its own orientation of the contact, which takes the strain. The learned potential PET-MAD chose each cell's endings and arrangement. Our DFT code then relaxed all but the semiconductor's middle in r²SCAN (PAW, 480 eV). A barrier joins r²SCAN's Fermi level to the bulk's HSE06 band edges through the electrostatic potential in that middle, with spin–orbit coupling in the valence edge. It and the interface energy are means of the cell's two interfaces. The interface energy is against the bulk semiconductor and the strained contact, whose strain energy is the learned potential's, at the chemical potentials given, which are in the middle of any range that is left free, and against the pure element for any added atoms. That with no reservoir has each cell at the potentials that favour it least, of those that the two crystals allow. A relaxation has settled once its forces are under 0.12 eV/Å and the next step promises under 0.03 eV, or once they are under 0.35 eV/Å and two steps have gained under 0.03 eV.", "check_against_measurements": {"summary": "This method failed its comparison with measurements on such contacts. Against published hole barriers of 38 contacts on bare or terminated diamond, it was 0.62 eV off (root mean square), and 0.31 eV too high on average. The difference between two contacts or terminations was 0.66 eV off, which ties with the 0.67 eV of predicting none. Compounds and interface energies are unchecked. That comparison came before terminated faces were made to keep their order, and a rerun of most of those cases was no better. The calculated gap is 5.30 eV, against a measured 5.47 (as quoted by Baumann and Nemanich, Journal of Applied Physics 83, 2072, 1998). So these values are this method's, and aren't known to be a real contact's.", "properties": {}}, "notes": ["with one cell, the barrier is that of the arrangement found, and another search could give a different one", "every interface is clean and at 0 K; the search lets the outer 3 to 4 Å of each crystal mix, which for a reactive metal can take up most or all of the contact, as that may be only 11 Å thick", "the search is short and can miss the lowest arrangement, and the barriers have no image lowering or band bending", "the k-mesh is shifted to leave out the zone's centre, so states at a band's very edge aren't sampled; a negative barrier means that the Fermi level lies in the band, and its size is rough", "VASP supplied the band edges' small steps from the k-mesh to the true extrema, and the spin–orbit shift"], "electron_barrier_eV": 4.46, "hole_barrier_eV": 0.84, "hse06_band_gap_eV": 5.3, "interface_energy_J_per_m2": 3.77, "interface_energy_with_no_reservoir_J_per_m2": 4.24, "values_are": "means over the cells", "cells_without_a_result": 0, "barrier_standard_error_eV": 0.24, "barrier_standard_error_is": "from the difference between a cell's two interfaces", "chemical_potentials_against_the_elements_eV": {"C": 0.0, "Y": -1.0, "Ge": -1.0}, "cells": [{"contact_face": "(010)", "contact_strains_percent": [6.8, -6.7], "area_angstrom2": 50.7, "formula": "C160Ge13Y16", "electron_barrier_eV": 4.46, "hole_barrier_eV": 0.84, "interface_energy_J_per_m2": 3.77, "rough_electron_barriers_at_the_semiconductors_upper_and_lower_faces_from_the_field_in_its_middle_eV": [4.7, 4.21], "k_mesh": [6, 4, 1], "largest_force_eV_per_angstrom": 0.3, "relaxation_settled": true, "thickest_mixed_layer_angstrom": 0.0, "contact_atoms": 29, "contact_atoms_over_3.6_angstrom_from_the_semiconductors": 21, "structure_from_the_learned_potential": {"lattice_angstrom": [[2.518, 5.035, 0.0], [-7.553, 5.035, 0.0], [-1.248, 1.247, 31.947]], "species": ["Y", "Y", "Y", "Y", "Y", "Y", "Ge", "C", "C", "C", "C", "C", "C", "C", "C", "C", "C", "C", "C", "C", "C", "C", "C", "C", "C", "C", "C", "C", "C", "C", "C", "C", "C", "C", "C", "C", "C", "C", "C", "C", "C", "C", "C", "C", "C", "C", "C", "C", "C", "C", "C", "C", "C", "C", "C", "C", "C", "C", "C", "C", "C", "C", "C", "C", "C", "C", "C", "C", "C", "C", "C", "C", "C", "C", "C", "C", "C", "C", "C", "C", "C", "C", "C", "C", "C", "C", "C", "C", "C", "C", "C", "C", "C", "C", "C", "C", "C", "C", "C", "C", "C", "C", "C", "C", "C", "C", "C", "C", "C", "C", "C", "C", "C", "C", "C", "C", "C", "C", "C", "C", "C", "C", "C", "C", "C", "C", "C", "C", "C", "C", "C", "C", "C", "C", "C", "C", "C", "C", "C", "C", "C", "C", "C", "C", "C", "C", "C", "C", "C", "C", "C", "C", "C", "C", "C", "C", "C", "C", "C", "C", "C", "C", "C", "C", "C", "C", "C", "Y", "Y", "Y", "Y", "Ge", "Ge", "Ge", "Ge", "Ge", "Ge", "Y", "Y", "Y", "Y", "Y", "Y", "Ge", "Ge", "Ge", "Ge", "Ge", "Ge"], "cartesian_positions_angstrom": [[-7.069, 5.494, -12.194], [-3.012, 7.101, -12.201], [-1.268, 3.779, -12.204], [-0.004, 6.294, -9.847], [-5.477, 8.559, -9.509], [-4.582, 4.029, -9.524], [-1.25, 3.771, -9.429], [-1.262, 7.124, -7.996], [1.261, 5.463, -7.997], [-6.297, 5.459, -7.992], [-3.778, 7.121, -7.985], [-6.31, 7.069, -7.951], [-3.767, 5.512, -7.958], [-1.26, 2.174, -7.926], [-1.261, 5.37, -7.924], [-0.002, 0.097, -7.169], [-2.517, 7.448, -7.164], [-5.037, 5.13, -7.146], [-2.536, 2.422, -7.126], [-5.039, 7.447, -7.144], [0.018, 5.122, -7.125], [0.009, 2.42, -7.132], [-2.535, 5.135, -7.132], [-5.043, 3.768, -6.32], [-5.034, 8.81, -6.324], [0.015, 3.77, -6.305], [-2.535, 3.782, -6.319], [-0.001, 6.292, -6.138], [-5.035, 6.289, -6.141], [-2.512, 6.291, -6.134], [-0.012, 1.257, -6.145], [-1.264, 3.773, -5.392], [1.265, 3.778, -5.388], [-3.782, 8.809, -5.394], [-3.782, 3.771, -5.391], [-6.3, 6.294, -5.302], [-1.261, 1.252, -5.288], [-3.779, 6.291, -5.291], [-1.256, 6.299, -5.283], [-3.778, 5.02, -4.445], [1.259, 2.526, -4.454], [-6.296, 5.029, -4.458], [1.262, 5.024, -4.444], [-1.257, 2.525, -4.449], [-3.774, 7.56, -4.453], [-1.258, 5.02, -4.446], [-3.782, 2.528, -4.436], [-5.036, 7.553, -3.561], [-7.553, 5.036, -3.561], [-2.518, 5.036, -3.561], [-2.518, 7.553, -3.561], [-5.036, 5.036, -3.561], [0.0, 2.518, -3.561], [0.0, 5.036, -3.561], [-2.518, 2.518, -3.561], [-5.036, 8.812, -2.67], [0.0, 1.259, -2.67], [-2.518, 6.294, -2.67], [-5.036, 3.777, -2.67], [-5.036, 6.294, -2.67], [0.0, 3.777, -2.67], [0.0, 6.294, -2.67], [-2.518, 3.777, -2.67], [-3.777, 6.294, -1.78], [-3.777, 8.812, -1.78], [-1.259, 3.777, -1.78], [-1.259, 6.294, -1.78], [-3.777, 3.777, -1.78], [-6.294, 6.294, -1.78], [1.259, 3.777, -1.78], [-1.259, 1.259, -1.78], [-3.777, 7.553, -0.89], [-6.294, 5.036, -0.89], [-1.259, 5.036, -0.89], [-3.777, 2.518, -0.89], [-3.777, 5.036, -0.89], [-6.294, 7.553, -0.89], [1.259, 5.036, -0.89], [-1.259, 2.518, -0.89], [-2.518, 5.036, 0.0], [-2.518, 7.553, 0.0], [0.0, 2.518, 0.0], [0.0, 5.036, 0.0], [-2.518, 2.518, 0.0], [-5.036, 5.036, 0.0], [-5.036, 7.553, 0.0], [-7.553, 5.036, 0.0], [-2.518, 6.294, 0.89], [-5.036, 3.777, 0.89], [0.0, 3.777, 0.89], [0.0, 6.294, 0.89], [-2.518, 3.777, 0.89], [-5.036, 6.294, 0.89], [-5.036, 8.812, 0.89], [0.0, 1.259, 0.89], [-1.259, 3.777, 1.78], [-1.259, 6.294, 1.78], [-6.294, 6.294, 1.78], [1.259, 3.777, 1.78], [-1.259, 1.259, 1.78], [-3.777, 3.777, 1.78], [-3.777, 6.294, 1.78], [-3.777, 8.812, 1.78], [-1.259, 5.036, 2.67], [-1.259, 7.553, 2.67], [-6.294, 7.553, 2.67], [1.259, 5.036, 2.67], [-1.259, 2.518, 2.67], [-3.777, 5.036, 2.67], [-3.777, 7.553, 2.67], [-6.294, 5.036, 2.67], [0.0, 2.518, 3.561], [0.0, 5.036, 3.561], [-5.036, 5.036, 3.561], [-5.036, 7.553, 3.561], [-7.553, 5.036, 3.561], [-2.518, 2.518, 3.561], [-2.518, 5.036, 3.561], [-2.518, 7.553, 3.561], [0.0, 1.274, 4.452], [0.006, 6.31, 4.453], [-5.038, 6.308, 4.454], [-2.517, 3.76, 4.455], [-2.513, 6.311, 4.45], [0.002, 3.759, 4.449], [-5.042, 8.798, 4.452], [-5.04, 3.764, 4.449], [-1.255, 1.268, 5.345], [-3.782, 8.79, 5.338], [-3.772, 6.306, 5.336], [-1.256, 3.754, 5.339], [-1.255, 6.302, 5.344], [-3.782, 3.752, 5.336], [-6.295, 6.31, 5.347], [1.257, 3.765, 5.348], [-1.257, 5.026, 6.179], [-3.772, 5.028, 6.169], [1.277, 5.036, 6.188], [-6.293, 5.028, 6.17], [-3.778, 7.546, 6.286], [1.254, 2.524, 6.291], [-1.261, 7.55, 6.288], [-1.25, 2.512, 6.287], [0.004, 5.03, 7.008], [-5.03, 5.034, 7.004], [2.53, 5.032, 7.036], [-2.518, 5.033, 7.034], [-2.525, 7.551, 7.208], [-2.507, 2.506, 7.206], [-5.03, 7.542, 7.221], [-0.003, 2.516, 7.229], [-5.032, 3.88, 7.994], [0.003, 6.18, 8.0], [0.014, 3.88, 8.019], [-5.036, 6.178, 8.021], [-2.52, 6.18, 8.034], [-2.51, 3.886, 8.035], [-0.0, 1.157, 8.051], [-5.031, 8.902, 8.045], [-6.295, 5.853, 8.825], [1.268, 4.212, 8.826], [-1.233, 5.877, 8.86], [-3.799, 4.184, 8.859], [-6.278, 4.254, 8.858], [1.25, 5.803, 8.863], [-3.813, 5.812, 8.884], [-1.208, 4.25, 8.88], [-2.765, 7.501, 10.122], [-2.255, 2.556, 10.109], [-5.557, 5.713, 11.032], [0.51, 4.356, 11.035], [-2.517, 5.023, 12.123], [-0.654, 1.73, 12.264], [-4.385, 8.337, 12.259], [-1.635, 3.417, 13.885], [-3.391, 6.644, 13.872], [-7.55, 5.029, 13.941], [-0.4, 5.934, 14.313], [-4.628, 4.125, 14.312], [-6.291, 7.547, 14.447], [-3.357, 6.697, 16.784], [-7.545, 5.027, 16.835], [-1.665, 3.356, 16.79], [-6.289, 7.547, 17.442], [-0.401, 5.866, 17.363], [-4.623, 4.189, 17.358], [-5.464, 5.819, 19.235], [0.438, 4.235, 19.239], [-3.774, 2.508, 19.092]]}, "structure_relaxed_in_r2scan": {"lattice_angstrom": [[2.518, 5.035, 0.0], [-7.553, 5.035, 0.0], [-1.259, 1.257, 32.031]], "species": ["Y", "Y", "Y", "Y", "Y", "Y", "Ge", "C", "C", "C", "C", "C", "C", "C", "C", "C", "C", "C", "C", "C", "C", "C", "C", "C", "C", "C", "C", "C", "C", "C", "C", "C", "C", "C", "C", "C", "C", "C", "C", "C", "C", "C", "C", "C", "C", "C", "C", "C", "C", "C", "C", "C", "C", "C", "C", "C", "C", "C", "C", "C", "C", "C", "C", "C", "C", "C", "C", "C", "C", "C", "C", "C", "C", "C", "C", "C", "C", "C", "C", "C", "C", "C", "C", "C", "C", "C", "C", "C", "C", "C", "C", "C", "C", "C", "C", "C", "C", "C", "C", "C", "C", "C", "C", "C", "C", "C", "C", "C", "C", "C", "C", "C", "C", "C", "C", "C", "C", "C", "C", "C", "C", "C", "C", "C", "C", "C", "C", "C", "C", "C", "C", "C", "C", "C", "C", "C", "C", "C", "C", "C", "C", "C", "C", "C", "C", "C", "C", "C", "C", "C", "C", "C", "C", "C", "C", "C", "C", "C", "C", "C", "C", "C", "C", "C", "C", "C", "C", "Y", "Y", "Y", "Y", "Ge", "Ge", "Ge", "Ge", "Ge", "Ge", "Y", "Y", "Y", "Y", "Y", "Y", "Ge", "Ge", "Ge", "Ge", "Ge", "Ge"], "cartesian_positions_angstrom": [[-7.064, 5.481, -12.263], [-3.006, 7.1, -12.265], [-1.258, 3.773, -12.234], [0.0, 6.291, -9.858], [-5.503, 8.54, -9.498], [-4.571, 4.04, -9.494], [-1.259, 3.773, -9.448], [-1.26, 7.133, -7.994], [1.258, 5.45, -7.992], [-6.294, 5.477, -7.99], [-3.775, 7.109, -7.993], [-6.315, 7.074, -7.937], [-3.759, 5.512, -7.94], [-1.26, 2.183, -7.922], [-1.259, 5.366, -7.924], [-0.002, 0.094, -7.165], [-2.515, 7.455, -7.165], [-5.033, 5.132, -7.137], [-2.528, 2.434, -7.12], [-5.036, 7.451, -7.139], [0.007, 5.116, -7.121], [0.001, 2.43, -7.122], [-2.52, 5.125, -7.124], [-5.034, 3.775, -6.331], [-5.037, 8.808, -6.331], [0.015, 3.772, -6.303], [-2.534, 3.781, -6.309], [-0.003, 6.292, -6.145], [-5.034, 6.292, -6.144], [-2.51, 6.297, -6.142], [-0.008, 1.255, -6.143], [-1.262, 3.774, -5.392], [1.265, 3.772, -5.388], [-3.776, 8.813, -5.404], [-3.781, 3.776, -5.392], [-6.295, 6.29, -5.299], [-1.262, 1.258, -5.294], [-3.775, 6.295, -5.296], [-1.258, 6.295, -5.291], [-3.778, 5.026, -4.452], [1.26, 2.521, -4.449], [-6.293, 5.026, -4.452], [1.26, 5.026, -4.45], [-1.258, 2.526, -4.449], [-3.778, 7.562, -4.454], [-1.26, 5.024, -4.451], [-3.777, 2.528, -4.451], [-5.036, 7.553, -3.561], [-7.553, 5.036, -3.561], [-2.518, 5.036, -3.561], [-2.518, 7.553, -3.561], [-5.036, 5.036, -3.561], [0.0, 2.518, -3.561], [0.0, 5.036, -3.561], [-2.518, 2.518, -3.561], [-5.036, 8.812, -2.67], [0.0, 1.259, -2.67], [-2.518, 6.294, -2.67], [-5.036, 3.777, -2.67], [-5.036, 6.294, -2.67], [0.0, 3.777, -2.67], [0.0, 6.294, -2.67], [-2.518, 3.777, -2.67], [-3.777, 6.294, -1.78], [-3.777, 8.812, -1.78], [-1.259, 3.777, -1.78], [-1.259, 6.294, -1.78], [-3.777, 3.777, -1.78], [-6.294, 6.294, -1.78], [1.259, 3.777, -1.78], [-1.259, 1.259, -1.78], [-3.777, 7.553, -0.89], [-6.294, 5.036, -0.89], [-1.259, 5.036, -0.89], [-3.777, 2.518, -0.89], [-3.777, 5.036, -0.89], [-6.294, 7.553, -0.89], [1.259, 5.036, -0.89], [-1.259, 2.518, -0.89], [-2.518, 5.036, 0.0], [-2.518, 7.553, 0.0], [0.0, 2.518, 0.0], [0.0, 5.036, 0.0], [-2.518, 2.518, 0.0], [-5.036, 5.036, 0.0], [-5.036, 7.553, 0.0], [-7.553, 5.036, 0.0], [-2.518, 6.294, 0.89], [-5.036, 3.777, 0.89], [0.0, 3.777, 0.89], [0.0, 6.294, 0.89], [-2.518, 3.777, 0.89], [-5.036, 6.294, 0.89], [-5.036, 8.812, 0.89], [0.0, 1.259, 0.89], [-1.259, 3.777, 1.78], [-1.259, 6.294, 1.78], [-6.294, 6.294, 1.78], [1.259, 3.777, 1.78], [-1.259, 1.259, 1.78], [-3.777, 3.777, 1.78], [-3.777, 6.294, 1.78], [-3.777, 8.812, 1.78], [-1.259, 5.036, 2.67], [-1.259, 7.553, 2.67], [-6.294, 7.553, 2.67], [1.259, 5.036, 2.67], [-1.259, 2.518, 2.67], [-3.777, 5.036, 2.67], [-3.777, 7.553, 2.67], [-6.294, 5.036, 2.67], [0.0, 2.518, 3.561], [0.0, 5.036, 3.561], [-5.036, 5.036, 3.561], [-5.036, 7.553, 3.561], [-7.553, 5.036, 3.561], [-2.518, 2.518, 3.561], [-2.518, 5.036, 3.561], [-2.518, 7.553, 3.561], [-0.006, 1.274, 4.45], [-0.001, 6.306, 4.45], [-5.036, 6.308, 4.452], [-2.517, 3.763, 4.449], [-2.516, 6.309, 4.45], [-0.0, 3.765, 4.451], [-5.039, 8.797, 4.451], [-5.035, 3.764, 4.451], [-1.26, 1.277, 5.341], [-3.78, 8.795, 5.336], [-3.774, 6.305, 5.339], [-1.261, 3.763, 5.341], [-1.26, 6.31, 5.342], [-3.774, 3.758, 5.341], [-6.299, 6.306, 5.338], [1.257, 3.764, 5.343], [-1.262, 5.038, 6.181], [-3.777, 5.031, 6.179], [1.26, 5.038, 6.177], [-6.299, 5.032, 6.174], [-3.79, 7.55, 6.283], [1.262, 2.516, 6.291], [-1.262, 7.552, 6.292], [-1.25, 2.521, 6.289], [-0.001, 5.033, 7.015], [-5.038, 5.027, 7.014], [2.517, 5.034, 7.034], [-2.52, 5.031, 7.049], [-2.534, 7.549, 7.2], [-2.508, 2.514, 7.202], [-5.034, 7.545, 7.227], [0.001, 2.516, 7.222], [-5.038, 3.867, 8.003], [-0.0, 6.195, 8.001], [0.012, 3.874, 8.013], [-5.048, 6.185, 8.012], [-2.521, 6.191, 8.038], [-2.515, 3.872, 8.038], [-0.008, 1.167, 8.05], [-5.029, 8.899, 8.047], [-6.305, 5.862, 8.814], [1.269, 4.2, 8.814], [-1.232, 5.887, 8.874], [-3.805, 4.174, 8.874], [-6.284, 4.233, 8.864], [1.246, 5.828, 8.862], [-3.829, 5.817, 8.884], [-1.207, 4.245, 8.884], [-2.773, 7.453, 10.187], [-2.262, 2.608, 10.185], [-5.523, 5.658, 10.93], [0.484, 4.405, 10.93], [-2.52, 5.027, 12.222], [-0.644, 1.711, 12.344], [-4.395, 8.35, 12.343], [-1.642, 3.392, 13.982], [-3.395, 6.668, 13.978], [-7.554, 5.031, 14.044], [-0.394, 5.911, 14.296], [-4.644, 4.15, 14.297], [-6.295, 7.548, 14.496], [-3.367, 6.705, 16.87], [-7.554, 5.03, 16.908], [-1.67, 3.356, 16.872], [-6.294, 7.548, 17.525], [-0.408, 5.865, 17.379], [-4.628, 4.196, 17.381], [-5.472, 5.816, 19.373], [0.437, 4.244, 19.373], [-3.776, 2.512, 19.165]]}}], "notes_on_the_results": {"notes": ["the search could add or remove atoms at the chemical potentials given, as if from a reservoir, and the interface energy includes what that gained; had the two crystals been their only source, with pure elements left over, the same cells would give 4.24 J/m², or less if those elements reacted in turn"]}, "run_times": ["structure search with the learned potential PET-MAD (189 atoms): 1,160 s on 16 vCPUs (AMD EPYC).", "r²SCAN relaxation in our DFT code (189 atoms): 207 s on 16 vCPUs (AMD EPYC).", "r²SCAN single point in our DFT code (189 atoms): 453 s on 16 vCPUs (AMD EPYC)."]}